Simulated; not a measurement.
{"formula": "TaSeS", "space_group": "P-3m1", "property": "optical response and colour of a metal", "method": {"name": "r²SCAN+rVV10", "program": "dft", "known_error": "In our tests on 21 metals, its reflectance near 633 nm missed the measured one by 4 percentage points in the median, but by 19 to 28 in copper, TiN and AuAl₂, and in an earlier test by 38 in VN."}, "notes": ["The spectrum is that of independent particles, without local fields or spin–orbit coupling. The free electrons' damping isn't calculated, but taken as 0.1 eV. The transitions between bands are smeared by 0.1 eV, and their lifetimes, which would smooth peaks and dips, are left out.", "A reflectance is a flat surface's at normal incidence, and the colour is that of its mirror reflection in daylight. They and ε are means over polarisations. The film is free-standing and has that mean ε, and the sunlight is AM1.5G. The sphere is far smaller than the wavelength, and a value for a range is a mean over photon energy.", "These are the figures of the magnetic order that is given, and can change much with that order. The plasma energy and colour can be far off if the moments are false. Local fields would change ε most for light polarised perpendicular to its layers.", "The lowest plasmon is taken as the first energy at which ε₁ rises through zero with an ε₂ under 2, or under 5 if that zero is sharp. The strongest peak of energy loss can lie far higher.", "The remaining notes are on the crystal's structure and ground state.", "The magnetic orders were compared without spin–orbit coupling, which is strong on Ta, and can change which is lowest."], "caution": "The crystal's structure or ground state is in some doubt; see the notes after the results.", "structure": {"cell": {"a": 3.392, "c": 12.592}, "sites": [["Ta", "2c", 0, 0, 0.2357], ["Se", "2d", "1/3", "2/3", 0.3716], ["S", "2d", "1/3", "2/3", 0.1163]], "relaxed_in": "r²SCAN+rVV10", "starting_structure": "a calculated one from the Alexandria database"}, "values": {"unscreened_plasma_energy_of_free_electrons_eV": 2.02, "least_unscreened_plasma_energy_over_polarisations_eV": 0.81, "polarisation_of_plasmon_and_onset": "across c", "lowest_plasmon_eV": 0.71, "interband_onset_eV": null, "width_of_clear_window_above_plasmon_eV": 0.54, "reflectance_percent": {"450 nm": 32, "550 nm": 29, "633 nm": 29, "650 nm": 28}, "permittivity_at_633_nm": {"ε1": 9.4, "ε2": 4.7}, "interband_ε2": {"0.5 eV": 0.38, "0.75 eV": 2.1, "1 eV": 1.1, "1.25 eV": 2.2, "1.5 eV": 5.2, "2 eV": 4.7, "3 eV": 6.6, "5 eV": 9.5}, "colour_CIELAB": {"L*": 61, "a*": 2, "b*": -3, "C*": 4}, "sunlight_absorbed_by_an_opaque_piece_percent": 70, "daylight_through_a_10_nm_film_percent": 56, "width_of_hyperbolic_range_eV": 0.23, "absorption_of_a_small_sphere_in_water_um2_per_um3": {"400 to 700 nm": 5.8, "700 to 1350 nm": 2.9}, "mean_interband_ε2_from_800_to_2500_nm": 2.1}, "ground_state": {"method": "r²SCAN+rVV10", "program": "dft", "energy_above_hull_meV_per_atom": 6, "magnetic_order": "ferromagnetic", "kind_of_order_is_decided_in_this_method": false}, "notes_on_the_results": {"notes": ["The free electrons' plasma energy is 2.02 eV (2.4 across c and 0.8 along c). The plasmon is given for light polarised across c, where the crystal conducts best. With the transitions between bands, the lowest plasmon lies at 0.71 eV, where that polarisation's ε₁ rises through zero and ε₂, with the free electrons' part, is 1.6. By axis, the lowest plasmons are: 0.71 eV across c and 0.39 eV along c.", "Up to 8 eV, the mean ε₂ of the transitions between bands has local peaks of 2.2 at 0.8 eV, 7.6 at 3.4 eV, 15 at 4.6 eV and 12 at 6.0 eV. For light polarised across c, the ε₂ of the transitions between bands is already over 1 at 0.3 eV, the lowest energy that is looked at, so no onset is given. But it falls under 1 higher up. Counting only energies below 5 eV, it stays there longest from 0.43 eV, and that stretch ends at 1.25 eV. It stays under 1 from the plasmon up to 1.25 eV, which is a clear window of 0.54 eV.", "At 633 nm, by axis, ε is 11 + 6.1i across c and 6.4 + 2.0i along c. Depending on the polarisation, it reflects 33% across c and 20% along c, a contrast of 13 points.", "Between 0.5 and 5 eV, a small sphere of it in water absorbs with its most prominent peak at 0.64 eV, where its cross-section for each volume is 20 μm² per μm³ and ε is −3.0 + 2.2i for the polarisation that absorbs most. By 5 eV that cross-section has risen further, to 38. The sphere's plasmon needs ε₁ near −3.5 and a small ε₂.", "From 0.43 eV to 0.66 eV the crystal is hyperbolic: ε₁ is negative for one polarisation and positive for another, and in both larger in size than ε₂. The loss matters least at 0.46 eV, where ε is −17 + 6.3i across c and 4.2 + 1.4i along c. Its lower end is set by the positive ε₁, and just beyond it ε is 1.9 + 2.1i along c. Its upper end is set by the negative ε₁, and just beyond it ε is −1.7 + 1.9i across c.", "The remaining notes are on the crystal's structure and ground state.", "The crystal's relaxation began in space group C2/m with 6 atoms in the primitive cell, and ended within 0.03 Å of the higher symmetry of space group P-3m1.", "The magnetic order is undecided, since the lowest states are too close to rank with confidence. DFT often gives a metal weak moments that the real one lacks, so this one's may not be real.", "Spin–orbit coupling takes the ground state's density of states at the Fermi level from 0.45 to 0.59 per eV per atom."]}, "run_times": {"this_property": ["r²SCAN+rVV10 single point with independent-particle optics (6 atoms, 756 k-points, 378-point k-mesh for the optics, 83 bands, k·p interpolation between the k-points, spin-polarised): 55 s on 16 vCPUs (AMD EPYC)."]}}